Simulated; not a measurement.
{"formula": "C17H17NO", "space_group": "P2_1", "property": "Bader charges", "method": {"name": "r²SCAN+rVV10, with Bader's analysis of the density", "program": "our DFT code", "known_error": "In our tests on over 100 crystals, our DFT code's and VASP's mean charges of an element differed by 0.01 e in the median, and by about 0.3 e at most, in perchlorates, where our DFT code's match a calculation with all the electrons."}, "notes": ["Sites are numbered by element in the order of the structure's list, and are given only where an element's atoms differ by 0.05 e or more.", "A Bader charge is not an oxidation state: in a salt it's usually smaller, and in an alloy it also counts how the atoms share the space.", "Our own script averages the atoms' charges, and gives any maximum of the density on a bond between two like atoms of a non-metal or metalloid to those atoms.", "The remaining notes are on the crystal's structure and ground state.", "In a crystal of molecules, the gap in r²SCAN+rVV10 was typically 35 to 45% narrower than by G₀W₀ in our tests."], "values": {"mean_charges_e": {"C": 0.08, "H": 0.07, "O": -1.28, "N": -1.3}, "charges_of_unlike_sites_e": {"C1": -0.02, "C2": -0.04, "C3": 1.48, "C4": 0.38, "C5": -0.05, "C6": -0.06, "C7": -0.04, "C8": -0.01, "C9": -0.04, "C10": -0.01, "C11": -0.04, "C12": -0.02, "C13": -0.05, "C14": -0.05, "C15": -0.04, "C16": -0.02, "C17": -0.05, "H1": 0.51, "H2": 0.07, "H3": 0.05, "H4": 0.08, "H5": 0.04, "H6": 0.02, "H7": 0.04, "H8": 0.09, "H9": 0.06, "H10": 0.04, "H11": 0.04, "H12": 0.07, "H13": 0.04, "H14": 0.02, "H15": 0.01, "H16": 0.04, "H17": 0.04}, "mean_basin_volumes_Å3": {"C": 10.6, "H": 6.4, "O": 16.5, "N": 14.2}}, "structure": {"cell": {"a": 7.26, "b": 4.755, "c": 18.765, "beta": 90.58}, "sites": [["C", "2a", -0.0091, 0, 0.1811], ["C", "2a", 0.0203, 0.1675, 0.9173], ["C", "2a", 0.0484, 0.2328, 0.3589], ["C", "2a", 0.103, 0.6377, 0.7567], ["C", "2a", 0.1019, 0.3005, 0.8585], ["C", "2a", 0.1195, 0.1026, 0.4245], ["C", "2a", 0.1552, 0.7367, 0.0632], ["C", "2a", 0.173, 0.0775, 0.1615], ["C", "2a", 0.2183, 0.2506, 0.4727], ["C", "2a", 0.2547, 0.9451, 0.1011], ["C", "2a", 0.2745, 0.2865, 0.1984], ["C", "2a", 0.2901, 0.1362, 0.538], ["C", "2a", 0.3972, 0.2831, 0.5835], ["C", "2a", 0.4332, 0.0272, 0.0801], ["C", "2a", 0.4471, 0.3626, 0.1762], ["C", "2a", 0.4736, 0.173, 0.6516], ["C", "2a", 0.4727, 0.7329, 0.8833], ["H", "2a", -0.0186, 0.8415, 0.3226], ["H", "2a", 0.0908, 0.8665, 0.7593], ["H", "2a", 0.0955, 0.0094, 0.9472], ["H", "2a", 0.0906, 0.8809, 0.4324], ["H", "2a", 0.2199, 0.6307, 0.0187], ["H", "2a", 0.2499, 0.586, 0.7593], ["H", "2a", 0.2422, 0.2475, 0.8444], ["H", "2a", 0.2143, 0.3931, 0.2437], ["H", "2a", 0.2468, 0.4709, 0.4616], ["H", "2a", 0.2534, 0.92, 0.5508], ["H", "2a", 0.3356, 0.7939, 0.8997], ["H", "2a", 0.3755, 0.6632, 0.3494], ["H", "2a", 0.4333, 0.4982, 0.5695], ["H", "2a", 0.421, -0.0372, 0.6634], ["H", "2a", 0.4396, 0.3137, 0.6958], ["H", "2a", 0.4944, 0.9236, 0.0344], ["H", "2a", 0.479, 1.0269, 0.7956], ["O", "2a", 0.0578, 0.4902, 0.3474], ["N", "2a", -0.0277, 0.0513, 0.3117]], "relaxed_in": "r²SCAN+rVV10", "starting_structure": "a measured one from the Crystallography Open Database"}, "ground_state": {"method": "r²SCAN+rVV10", "program": "our DFT code", "energy_above_hull_meV_per_atom": 154, "magnetic_order": "none"}, "notes_on_the_results": {"notes": ["The remaining notes are on the crystal's structure and ground state.", "Its volume ends 7% smaller than in the measured structure from which it began. The calculation leaves out thermal and zero-point expansion."]}, "run_times": {"this_property": ["Our DFT code, r²SCAN+rVV10 single point with Bader charges (72 atoms, 70 k-points): 66 s on 16 vCPUs (Intel Xeon)."]}}